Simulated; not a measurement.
{"formula": "Fe4N", "space_group": "Pm-3m", "property": "relaxed structure and ground state", "method": {"name": "BEEF-vdW", "program": "VASP 6.6.1", "in_general": "The crystal is relaxed with density functional theory in VASP, a plane-wave PAW code, using BEEF-vdW, a nonlocal van der Waals functional that was trained on molecules, solids and surfaces, with spin. DFT starts from a learned potential's guess (PET-MAD or PET-OMat) where that lies near the starting structure, and from the starting structure too where the guess goes far. A few collinear magnetic orders are tried wherever a moment survives, and the relaxation keeps the starting symmetry unless such an order lowers it. All this is at 0 K, for perfectly ordered crystals, without zero-point energy, spin–orbit coupling or a Hubbard U. VASP gives the energies, forces and stresses, and our own optimiser moves the atoms and the cell, with the stress corrected for the finite cutoff.", "caveats": ["This is the accepted structure, with N in an octahedron of Fe. It has also been described in P-43m."]}, "structure": {"cell": {"a": 3.816}, "sites": [["Fe", "1a", 0, 0, 0], ["Fe", "3c", 0, 0.5, 0.5], ["N", "1b", 0.5, 0.5, 0.5]], "relaxed_in": "BEEF-vdW", "starting_structure": "a calculated one from the Alexandria database", "before_relaxation": {"space_group": "Pm-3m", "cell": {"a": 3.793}, "sites": [["Fe", "1a", 0, 0, 0], ["Fe", "3c", 0, 0.5, 0.5], ["N", "1b", 0.5, 0.5, 0.5]]}}, "values": {"volume_Å3_per_atom": 11.11, "density_g_per_cm3": 7.09, "formation_energy_eV_per_atom": -0.006, "band_gap_eV": 0.0, "magnetic_order": "ferromagnetic", "net_spin_moment_μB_per_formula_unit": 10.27, "largest_atomic_spin_moment_μB": 3.01}, "notes_on_the_results": {"notes": ["Relaxed Fe₄N: space group Pm-3m, 5 atoms in the primitive cell, 11.11 Å³ per atom, 7.09 g/cm³", "Neighbours: Fe1 has 12 Fe at 2.70 Å [cuboctahedron]. Fe2 has 2 N at 1.91 Å (180° apart) and 12 Fe at 2.70 Å. N has 6 Fe at 1.91 Å [NFe₆ octahedron].", "Formation energy: −0.006 eV per atom, from ferromagnetic bcc Fe (space group Im-3m) and N₂ molecules.", "Magnetism: ferromagnetic, with a net moment of 10.27 μB per formula unit (μ₀M = 2.154 T). The pairs that N bridges at over 140° are Fe–N–Fe at 3.82 Å (180°). The moments within atomic spheres, whose radii are about 0.4 of each atom's shortest bond and so grow with it, are Fe1 3.01, Fe2 2.30, N 0.06 μB.", "This is the lowest state found from 16 collinear starts. On the structure relaxed from parallel spins, rougher runs with fewer k-points give the states these energies in meV per Fe, by the share of pairs that are opposed: parallel, 0; 1/3 of Fe1–Fe2 at 2.70 Å, 2/3 of Fe2–Fe2 at 2.70 Å and 1/3 of bridged Fe2–Fe2 at 3.82 Å, +85; 1/4 of Fe1–Fe2 at 2.70 Å, 1/4 of Fe2–Fe2 at 2.70 Å and half of bridged Fe2–Fe2 at 3.82 Å, +90; half of Fe1–Fe2 at 2.70 Å, half of Fe2–Fe2 at 2.70 Å and all of bridged Fe2–Fe2 at 3.82 Å, +180. With each relaxed and with the full k-points, the best other state lies 52 meV per Fe higher. The best other state turns over less often than the simplest orders do, as with two layers up and two down, or unevenly, as with one spin in four. The lowest of those simplest orders lies at +208 meV per Fe with the full k-points. The list leaves out further states, from +94 up.", "Band gap (BEEF-vdW): none, so it is a metal. The density of states at the Fermi level, averaged over about 0.1 eV, is 0.70 per eV per atom. Its spin polarisation is 65%, in favour of the minority spin."]}, "run_times": {"this_calculation": ["The learned potential PET-OMat, first guess at the structure, which DFT may not use (5 atoms): 9 s on 4 vCPUs (AMD EPYC).", "VASP, BEEF-vdW single point, 22 runs: from 18 s (5 atoms, 5×5×5 k-mesh, spin-polarised, light settings) to 23 min (10 atoms, 216 k-points, spin-polarised, light settings) on 16 vCPUs, summing to 73 min.", "VASP, BEEF-vdW single point (20 atoms, 108 k-points, spin-polarised, light settings): 6.6 min on 32 vCPUs (AMD EPYC).", "The learned potential PET-OMat, finite-difference Hessian to precondition DFT's relaxation, 4 runs: from 9 s (5 atoms) to 10 s (10 atoms) on 4 vCPUs (AMD EPYC), summing to 38 s.", "VASP, BEEF-vdW relaxation, 4 runs (spin-polarised): from 3.2 min (5 atoms, 500 k-points, 3 steps) to 67 min (10 atoms, 192 k-points, 8 steps) on 16 vCPUs, summing to 97 min.", "VASP, BEEF-vdW single point with band energies (5 atoms, 864 k-points, bands at 85 k-points, spin-polarised): 2.3 min on 16 vCPUs (AMD EPYC).", "Together these used 49 vCPU-hours."]}}